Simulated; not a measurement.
{"fragment": "AlHI2", "formula": "AlHI2", "face": "Mo(110)", "about": "Part of a network of reactions for the thermal atomic layer deposition of Mo on itself. The slab was cut from the crystal at rev-vdW-DF2's lattice (a = 3.149 Å), and is 6.7 Å thick, with its lowest 50% of atoms held. In rev-vdW-DF2's tests of this slab with Cl, CO and an adatom, a finer k-mesh than the energies' moved an energy of adsorption by up to 0.03 eV (1.5%), a wider cell (where the site was the same) by 0.02 eV (0.8%), and more held layers by 0.02 eV (0.9%), where the percentages are of those energies' mean size. ", "method": "Plane-wave PAW DFT. rev-vdW-DF2 made the structures and vibrations, from starts that learned potentials proposed, and r²SCAN+rVV10, optB88-vdW and RPBE are single points on those structures. optB88-vdW is close kin to rev-vdW-DF2, so their agreement shows little, and RPBE has no dispersion, so it binds large fragments too weakly. A star marks what is adsorbed. Each fragment is alone in its cell on a clean face, where a film that grows is crowded and rough. Energies are electronic, with no zero-point energy unless they say so. The slab is Mo64, with its lowest 32 atoms held, in a cell of 1.12 nm² by 22.5 Å, with a dipole correction. Its k-mesh is 2×2 shifted for structures and 3×3 for energies, which are extrapolated from a Gaussian smearing of 0.2 eV. Each energy had a search for lower electronic states. rev-vdW-DF2's also tested for a magnet, and the other methods have spin only where it found one. Free molecules and solids were relaxed in rev-vdW-DF2 too, in cells and meshes of their own, and each method has one cutoff for them and the slab. Atoms count as bonded within 1.22 times the sum of their covalent radii plus 0.1 Å, and hollows of different stacking aren't told apart. Wavenumbers are with the slab held still, so by the reduced mass the stretch of a bond to one of its atoms is too low, by up to about half where that atom is much the lighter.", "search": "The learned potential PET-MAD relaxed 112 starts, which were made by docking it at random sites. It then tried 64 changes to the lowest. Another learned potential relaxed 144 more starts. DFT relaxed 3 of the proposed structures.", "known_errors": ["Against 9 binding energies of H, O and small molecules on Ru, Rh and Ir, derived from measurements, the mean absolute error was 0.33 eV (29% of the mean size) in rev-vdW-DF2, 0.49 (43%) in r²SCAN+rVV10, 0.33 (29%) in optB88-vdW and 0.29 (25%) in RPBE. In rev-vdW-DF2, all of them were too strong. RPBE's error is mostly that of NH₃ and two alkanes, which it binds too weakly or not at all. In rev-vdW-DF2, 7 differences between them of over 0.2 eV (0.61 on average) were 25% off, and 100% had the right sign. So rev-vdW-DF2 missed our pass mark (0.2 eV and 25%, with differences under 50% off and 85% right in sign). Trends between faces are barely tested. No measured case had a halogen, a precursor or a large ligand, or was on Mo or a compound.", "In all 26 whole reactions that were checked against tabulated enthalpies (of metal halides, carbonyls and RuO₄), all four methods put the way from the gaseous precursor to the film too far uphill, by a mean 1.6 to 1.9 eV a molecule (47% to 57% of the mean size). Their spread doesn't show this error, and how it's shared among the steps is unknown.", "A random 75 early fragments were searched again, about three times as hard and from another seed. In rev-vdW-DF2 that found a state over 0.1 eV lower (3% of a mean formation energy) in 6 of them, by at most 0.8 eV. The larger ones among them had had about 50 to 65 starts on PET-MAD, where later ones have 112."], "first_starts_that_became_something_else_on_PET-MAD": {"Al* + H* + 2 I*": 63, "AlH* + 2 I*": 35, "AlI* + H* + I*": 8, "AlHI* + I*": 4}, "adsorption_energy_eV": {"reaction": "AlHI2(g) → AlHI2*", "rev-vdW-DF2": -4.2, "r²SCAN+rVV10": -4.58, "optB88-vdW": -4.04, "RPBE": -2.84, "range": "1.74 eV, 44% of their mean size (0.54 eV without RPBE)", "signs": "agree"}, "formation_energy_eV": {"reaction": "Al(solid) + 2 HI(g) → AlHI2* + 0.5 H2(g)", "rev-vdW-DF2": -5.62, "r²SCAN+rVV10": -6.04, "optB88-vdW": -5.67, "RPBE": -4.28, "range": "1.76 eV, 33% of their mean size (0.42 eV without RPBE)", "signs": "agree"}, "desorption": {"about": "Whole, by detailed balance with an ideal gas, assuming that every collision sticks with no barrier, on 15 sites a nm². It may react sooner. The adsorbate's atoms vibrate harmonically on a rigid slab, with imaginary modes and those under 50 cm⁻¹ raised to that, which understates the entropy of what is loosely bound.", "°C": [200, 300, 400], "rev-vdW-DF2_zero_point_change_on_adsorbing_eV": 0.0, "free_energy_of_adsorption_at_10_Pa_eV": {"rev-vdW-DF2": [-2.86, -2.59, -2.33], "r²SCAN+rVV10": [-3.25, -2.98, -2.72], "optB88-vdW": [-2.7, -2.43, -2.17], "RPBE": [-1.5, -1.24, -0.97]}, "log10_rate_constant_per_s": {"rev-vdW-DF2": [-26.8, -19.2, -13.8], "r²SCAN+rVV10": [-30.9, -22.6, -16.7], "optB88-vdW": [-25.1, -17.7, -12.6], "RPBE": [-12.3, -7.2, -3.7], "range": [18.6, 15.4, 13.0], "range_without_RPBE": [5.8, 4.9, 4.1]}}, "in_rev-vdW-DF2": {"bonded": "Al to 3 Mo; I to 3 Mo (×2)", "bonds_to_the_slab_Å": {"Al1–Mo(s)": [2.67, 2.73, 2.73], "I3–Mo(s)": [2.8, 2.89, 2.95], "I4–Mo(s)": [2.79, 2.86, 2.89]}, "own_bonds_Å": {"Al1–H2": 1.59, "Al1–I3": 3.1}, "bader_charge_e": -0.4, "bader_charges_e": {"Al1": 1.11, "H2": -0.69, "I3": -0.42, "I4": -0.4}, "work_function_eV": {"clean": 4.84, "with_it": 4.48}, "d_band_centre_of_the_bonded_atoms_when_clean_eV": -0.21, "largest_move_of_a_slab_atom_Å": 0.12, "wavenumbers_cm-1": "46 53 63 79 99 116 123 152 278 402 474 1837", "structure_Å": "Al1 0.00 0.00 2.15; H2 0.04 0.16 3.73; I3 -3.10 0.05 2.33; I4 1.77 2.77 2.31; Mo(s) -1.50 -0.95 0.07; Mo(s) 1.24 -0.98 0.00; Mo(s) 0.31 1.72 0.05; Mo(s) -4.28 -0.91 -0.01; Mo(s) -2.41 1.69 0.05; Mo(s) 3.12 1.61 0.07; Mo(s) 2.10 4.29 -0.01"}, "doubts": ["Some of these results are doubtful; see the notes after them."], "notes_on_the_results": {"doubts": ["In DFT 2 of its 3 starts didn't stay whole, and the lowest of those became Al* + H* + 2 I*, so this minimum may be a high and short-lived one, whose energy is no guide to how strongly the face binds it."]}, "run_times": ["a search for a fragment's poses with the learned potential PET-MAD (68 atoms): 313 s on 16 vCPUs (AMD EPYC).", "relaxations with a learned potential, and not DFT (68 atoms): 35 s on one shared H100.", "rev-vdW-DF2 relaxation of a slab, 4 runs (64 to 68 atoms): 29 to 183 s each on 16 vCPUs (AMD EPYC, Intel Xeon).", "rev-vdW-DF2 single point on a slab, with a search for lower electronic states, 3 runs (64 to 68 atoms): 19 to 361 s each on 16 vCPUs (AMD EPYC).", "r²SCAN+rVV10 single point on a slab, with a search for lower electronic states, 2 runs (64 to 68 atoms): 123 to 158 s each on 16 vCPUs (AMD EPYC).", "optB88-vdW single point on a slab, with a search for lower electronic states, 2 runs (64 to 68 atoms): 37 to 70 s each on 16 vCPUs (AMD EPYC, Intel Xeon).", "RPBE single point on a slab, with a search for lower electronic states, 2 runs (64 to 68 atoms): 32 to 104 s each on 16 vCPUs (AMD EPYC, Intel Xeon).", "rev-vdW-DF2 force constants of an adsorbate by finite differences in the DFT code (68 atoms): 833 s on 16 vCPUs (Intel Xeon)."]}